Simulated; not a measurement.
{"formula": "La3SiTe2", "space_group": "Immm", "property": "relaxed structure and formation energy", "method": {"name": "r²SCAN+rVV10", "program": "dft"}, "notes": ["A learned potential took the relaxation's first steps, and DFT finished it. No distortion of lower symmetry was looked for, except any that an order of spins or orbitals brings, so the crystal may be unstable against one.", "The values with spin–orbit coupling rest on a further run, with no atom moved. All the others leave it out.", "The hull is built from a list of measured and predicted phases of these elements, in the same method. Most of those were relaxed by a learned potential and then loosely by DFT, which in a few left the potential's cell as it was.", "The states at the Fermi level are averaged over about 0.1 eV.", "A label such as La1 counts that element's sites, in the structure's order.", "The formation energy is relative to double hcp La, diamond Si and trigonal Te."], "structure": {"cell": {"a": 4.488, "b": 6.384, "c": 13.726}, "sites": [["La", "2a", 0, 0, 0], ["La", "4i", 0, 0, 0.3499], ["Si", "2d", 0.5, 0, 0.5], ["Te", "4j", 0.5, 0, 0.1718]], "relaxed_in": "r²SCAN+rVV10", "before_relaxation": {"source": "a guess, made by putting other elements into a structure that a learned potential had relaxed, and scaling its cell", "space_group": "Immm", "cell": {"a": 4.529, "b": 6.409, "c": 13.756}, "sites": [["La", "2a", 0, 0, 0], ["La", "4i", 0, 0, 0.3493], ["Si", "2d", 0.5, 0, 0.5], ["Te", "4j", 0.5, 0, 0.1715]]}}, "values": {"formation_energy_eV_per_atom": -1.561, "energy_above_hull_meV_per_atom": 15, "cohesive_energy_eV_per_atom": 5.31, "band_gap_eV": 0.0, "states_at_fermi_level_per_eV_per_atom": 0.37, "unenhanced_sommerfeld_coefficient_mJ_per_K2_per_mol_of_atoms": 0.88, "density_g_per_cm3": 5.91, "volume_Å3_per_atom": 32.77, "magnetic_order": "none", "formation_energy_with_spin_orbit_eV_per_atom": -1.558, "band_gap_with_spin_orbit_eV": 0.0, "states_at_fermi_level_with_spin_orbit_per_eV_per_atom": 0.37, "dimensions_of_bonding": 3, "is_polar": false, "nearest_neighbours_Å": {"La–Si": 3.05, "La–Te": 3.21}, "neighbours": {"La1": "2 Si at 3.19 Å and 4 Te at 3.26 Å", "La2": "2 Si at 3.05 Å and 4 Te (2 at 3.21 and 2 at 3.32 Å)", "Si": "6 La (4 at 3.05 and 2 at 3.19 Å) [octahedron, angles 85 to 95°]", "Te": "6 La (2 at 3.21, 2 at 3.26 and 2 at 3.32 Å) [TeLa₆ octahedron, angles 85 to 94°]"}, "lowest_mixture_of_other_formulas": [{"formula": "La4SiTe3", "space_group": "P2/c", "share_of_atoms": 0.889, "formation_energy_eV_per_atom": -1.651, "structure_is_by_analogy": true}, {"formula": "LaSi", "space_group": "Cmcm", "share_of_atoms": 0.111, "formation_energy_eV_per_atom": -0.824, "structure_is_from": "the Materials Project"}], "energy_above_that_mixture_meV_per_atom": -2}, "notes_on_the_results": {"notes": ["Through its 4 Te, La1 shares edges with 4 La, and corners with 12 La (La–Te–La 86 to 179°). Through its 4 Te, La2 shares edges with 5 La, and corners with 10 La (La–Te–La 85 to 179°). That count leaves out Si.", "The crystal lies 15 meV per atom above another structure of this formula, one from Alexandria in space group Fddd. That structure has a formation energy of −1.576 eV per atom and 32.8 Å³ per atom, and is listed with 24 atoms in its primitive cell. On its own mesh of k-points, that structure's gap is zero in r²SCAN+rVV10.", "No lower state came from starting with parallel spins."], "on_the_method": {"known_error": "On compounds with a large volume per atom in our tests, it missed measured formation enthalpies by 0.06 eV per atom and volumes by 1.7% on average. Its competing phases and elements may have used any of our builds. Put on one zero, their energies agreed within 0.13 meV per atom in nine of ten, but about one magnetic run in fifty ended in another state."}}, "run_times": {"relaxation_and_ground_state": ["The learned potential PET-MAD, first guess at the structure, which DFT may not use (6 atoms): 11 s on 4 vCPUs (AMD EPYC).", "r²SCAN+rVV10 single point, 5 runs (6 atoms): from 10 s (200 k-points, light settings) to 17 s (480 k-points) on 4 vCPUs (AMD EPYC), summing to 71 s.", "r²SCAN+rVV10 relaxation (6 atoms, 192 k-points, 5 steps): 9 s on 16 vCPUs (AMD EPYC).", "r²SCAN+rVV10 single point with band energies (6 atoms, 240 k-points, bands at 220 k-points): 16 s on 16 vCPUs (AMD EPYC).", "r²SCAN+rVV10 single point with density of states (6 atoms, 135 k-points, 1,080-point k-mesh for the density of states): 6 s on 16 vCPUs (AMD EPYC).", "r²SCAN+rVV10+SOC single point with density of states (6 atoms, 135 k-points, 1,080-point k-mesh for the density of states): 27 s on 16 vCPUs (AMD EPYC).", "Together these used 21 vCPU-minutes."]}}